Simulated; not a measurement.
{"formula": "LaAg2O4", "space_group": "C2/c", "property": "lattice thermal conductivity", "of": {"temperature_K": 300}, "method": {"name": "the phonons' Boltzmann equation with three-phonon, four-phonon and isotope scattering but none by spins, and wave-like tunnelling between branches, on forces from r²SCAN", "program": "The DFT code, phono3py 4.13 and FourPhonon 1.3, with our own scripts for the force constants", "known_error": "In our test of r²SCAN near 300 K on 44 crystals that are bonded in three dimensions, it lay typically 13% above single crystals' measured values and 50% above polycrystals', and one in ten was off by a factor of 2. None of those was a metal or a magnet, or held hydrogen."}, "notes": ["The conductivity is a mean over directions, for the perfect lattice as it is at 0 K, whether or not that survives to this temperature.", "The force constants were fitted to the forces in 100 randomly displaced supercells, with Born charges found by perturbation theory with PBEsol+U, on the crystal as relaxed in that, with a U of 5 eV on Ag.", "The forces are those of the antiferromagnetic state that was calculated, at 0 K. Heat that the spins carry is left out, and so is their scattering of phonons. That scattering would lower the lattice's part, above all where the spins are disordered. In our test at 300 K, MnF₂, MnO and MnTe, and NiO and Fe₂O₃ with a U, came out at 0.7 to 1.4 times their measured conductivities, but Cr₂O₃ at 3.4 times.", "The strongest bonds set the cubic forces' share, which says little of a loosely held atom.", "The carriers' medians are weighted by the heat that each mode carries, and that of the free path needn't be the product of the other two. These medians follow whichever modes still carry the heat, so more scattering can raise them.", "Branches are counted from the lowest at each wavevector.", "The phonons' mesh has 630 wavevectors, and a listed mode's share of the heat is that of all its equivalent wavevectors together. The modes nearest Γ also stand for the longer waves that the mesh misses, so their shares, and those of the lowest frequencies, depend on the mesh.", "Tunnelling between branches is in the conductivity, and is left out of the shares of the heat and of the medians.", "The crystal is taken as perfectly ordered, and any mixing of its elements on one kind of site, as in a solid solution, would usually lower the conductivity, and greatly if their masses differ widely.", "An element's sites are numbered in the order in which the structure lists them.", "The heat capacity and the diffusivity too are the vibrations' alone.", "Wavevectors q are in the reciprocal axes of the conventional cell.", "The remaining notes are on the crystal's structure and ground state.", "r²SCAN can choose the wrong magnetic order, or give one to a crystal that really has none."], "caution": "The crystal's structure or ground state is in some doubt; see the notes after the results.", "values": {"conductivity_W_per_m_K": 11, "conductivity_by_axis_W_per_m_K": {"a": 11, "b": 11, "c": 11}, "principal_conductivities_W_per_m_K": [9.7, 11, 11], "isotopically_pure_conductivity_W_per_m_K": 11, "conductivity_in_100_nm_grains_W_per_m_K": 6.3, "conductivity_by_axis_within_one_100_nm_grain_W_per_m_K": {"a": 6.4, "b": 6.4, "c": 6.3}, "frequency_below_which_heat_is_carried_in_100_nm_grains_cm-1": {"50%": 72, "90%": 156}, "percent_of_heat_by_the_lowest_three_branches_in_100_nm_grains": 65, "lattice_thermal_diffusivity_mm2_per_s": 4.2, "isochoric_heat_capacity_MJ_per_m3_K": 2.51, "heat_carriers": {"median_free_path_nm": 66, "median_speed_km_per_s": 2.4, "median_lifetime_ps": 23, "percent_of_heat_capacity_that_carries_half_the_heat": 1.3}, "frequency_below_which_heat_is_carried_cm-1": {"50%": 55, "90%": 124}, "percent_of_heat_by_frequency_cm-1": {"0 to 20": 9, "20 to 40": 23, "40 to 60": 23, "60 to 80": 16, "80 to 100": 12, "100 to 120": 7, "120 to 140": 3, "140 to 160": 2, "160 to 180": 1, "over 180": 5}, "percent_of_heat_by_branch": {"1": 29, "2": 23, "3": 25, "4": 3, "5": 3, "6": 2, "7 to 42": 14}, "modes_that_carry_the_most_heat": [{"branch": 3, "at": "q = (1/7, 0, 0)", "equivalent_wavevectors": 2, "frequency_cm-1": 37, "speed_km_per_s": 4.7, "lifetime_ps": 67, "percent_of_heat": 2.0}, {"branch": 3, "at": "q = (1/7, 0, −1/9)", "equivalent_wavevectors": 2, "frequency_cm-1": 33, "speed_km_per_s": 5.1, "lifetime_ps": 68, "percent_of_heat": 1.9}, {"branch": 3, "at": "q = (1/7, 1/5, −1/9)", "equivalent_wavevectors": 4, "frequency_cm-1": 50, "speed_km_per_s": 5.4, "lifetime_ps": 32, "percent_of_heat": 1.8}, {"branch": 3, "at": "q = (0, 1/5, 0)", "equivalent_wavevectors": 2, "frequency_cm-1": 40, "speed_km_per_s": 6.1, "lifetime_ps": 40, "percent_of_heat": 1.7}, {"branch": 3, "at": "q = (1/7, 1/5, 0)", "equivalent_wavevectors": 4, "frequency_cm-1": 52, "speed_km_per_s": 5.2, "lifetime_ps": 29, "percent_of_heat": 1.6}, {"branch": 1, "at": "q = (1/7, 0, 0)", "equivalent_wavevectors": 2, "frequency_cm-1": 17, "speed_km_per_s": 3.0, "lifetime_ps": 130, "percent_of_heat": 1.5}, {"branch": 3, "at": "q = (0, 0, 1/9)", "equivalent_wavevectors": 2, "frequency_cm-1": 40, "speed_km_per_s": 4.7, "lifetime_ps": 54, "percent_of_heat": 1.5}, {"branch": 3, "at": "q = (0, 1/5, 1/9)", "equivalent_wavevectors": 4, "frequency_cm-1": 55, "speed_km_per_s": 5.2, "lifetime_ps": 26, "percent_of_heat": 1.4}], "heat_capacity_weighted_anharmonic_linewidth_percent_of_frequency": 1.3, "cubic_forces_at_classical_thermal_displacements_percent_of_harmonic": 18, "four_phonon_percent_of_heat_carrying_phonons_scattering": 4, "tunnelling_percent_of_conductivity": 3}, "structure": {"cell": {"a": 8.47, "b": 10.373, "c": 6.054, "beta": 133.45}, "sites": [["Ag", "4a", 0, 0, 0], ["Ag", "4c", 0.25, 0.25, 0], ["La", "4e", 0, 0.3754, 0.25], ["O", "8f", 0.1593, 0.181, 0.2086], ["O", "8f", 0.2002, 0.4256, 0.0878]], "relaxed_in": "r²SCAN", "starting_structure": "a guess, made by putting other elements into another crystal's structure, and relaxing or resizing it with learned potentials"}, "ground_state": {"method": "r²SCAN", "program": "dft", "energy_above_hull_meV_per_atom": 0, "magnetic_order": "antiferromagnetic"}, "notes_on_the_results": {"notes": ["The direction of the lowest principal value lies 13° from the normal to a and b.", "The conductivity would be 5% higher without four-phonon scattering, and unchanged in the relaxation-time approximation.", "Our own correction for the longest sound waves, which phono3py's mesh samples poorly, gives 12% of the conductivity.", "The grains' walls are taken to scatter every phonon. The conductivity in grains includes 0.29 W/(m K) of tunnelling, which was calculated again with the walls' scattering added to the modes' widths. The values by axis within one grain include tunnelling.", "By the fitted force constants, the lowest optical mode at Γ is 102 cm⁻¹, moving the atoms mostly along c, with 78% of its kinetic energy on Ag (72% on Ag1) and 20% on La; and the lowest mode of the waves that double the cell, at q = (1/2, 1/2, 1/2), is 59 cm⁻¹, with 58% of its kinetic energy on La, 26% on Ag (26% on Ag1) and 16% on O (11% on O1). A mode can be low because its atoms are heavy, so these shares needn't show which atom is held most loosely.", "A separate calculation of its harmonic spectrum, by frozen waves, found no imaginary mode at its own wavevectors.", "The remaining notes are on the crystal's structure and ground state.", "Without a U, the gap in r²SCAN of a compound with moments on an open d shell can be several times too narrow."]}, "run_times": {"this_property": ["Drawing of randomly displaced supercells: 2 s on 4 vCPUs (Intel Xeon).", "r²SCAN single point, 104 runs (spin-polarised): from 12 s (42 atoms, 12 k-points) to 54 s (70 atoms, 16 k-points) on 16 vCPUs, summing to 47 min.", "PBEsol+U single point, 4 runs (14 atoms, spin-polarised): from 6 s (3×3×3 k-mesh, light settings) to 18 s (60 k-points) on 4 vCPUs (AMD EPYC), summing to 47 s.", "PBEsol+U single point, 2 runs (14 atoms, spin-polarised): 11 s (6×6×6 k-mesh) and 18 s (192 k-points) on 16 vCPUs (AMD EPYC).", "PBEsol+U search for the lowest filling of the orbitals, 2 runs (14 atoms, 16 k-points, spin-polarised, light settings): 7 to 19 s each on 4 vCPUs (AMD EPYC).", "PBEsol+U relaxation (14 atoms, 5×5×5 k-mesh, spin-polarised, 7 steps): 22 s on 16 vCPUs (AMD EPYC).", "PBEsol+U single point with band energies, 2 runs (14 atoms, 192 k-points, spin-polarised): 22 s (bands at 119 k-points) and 39 s (bands at 345 k-points) on 16 vCPUs (AMD EPYC).", "PBEsol+U DFPT permittivity and Born charges with their ground state (14 atoms, 192 k-points, further k-points of its own for the field's response, spin-polarised): 2.6 min on 16 vCPUs (AMD EPYC).", "phono3py and FourPhonon, phonon Boltzmann transport with three-phonon scattering and randomly sampled four-phonon processes, after a fit of force constants to given forces (14 atoms, 630 three-phonon q-points): 6.0 min on 16 vCPUs (Intel Xeon).", "Together these used 15 vCPU-hours."]}}